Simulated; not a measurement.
{"formula": "K3GdP2", "space_group": "Ibam", "property": "Mössbauer parameters", "of": {"nucleus": "155Gd"}, "method": {"name": "r²SCAN+rVV10", "program": "dft", "known_error": "In our tests its isomer shifts missed 17 measured ones by 0.02 mm/s on average, of a range of 0.7."}, "notes": ["The parameters are for atoms at rest. Velocities are for the γ ray of 86.5 keV. The coupling is eQVzz, for the ground level's tabulated quadrupole moment Q of +1270 mb (Stone, IAEA, INDC(NDS)-0833, 2021).", "The isomer shift is against a source in SmPd₃, from the density at the nucleus by a straight line that is fitted to the measured shifts of 17 sites. Thirteen of those sites are in closely related silicides, and none is in an oxide. In our tests on three metals, Vzz was 0.4 to 1.6 times the measured one.", "Spin–orbit coupling is left out, which can move the gradients at and beside Gd. In our tests it moved some heavy elements' by next to nothing, and Bi's in Bi₂Se₃ by over half.", "The gradients are those of the magnetic state, whose order, uneven filling of the orbitals or slight distortion can give a site a gradient or an asymmetry that the structure's symmetry forbids.", "The remaining notes are on the crystal's structure and ground state.", "The gap in r²SCAN+rVV10 is typically 20 to 30% too narrow, by our tests.", "r²SCAN+rVV10 can choose the wrong magnetic order, or give one to a crystal that really has none."], "caution": "The crystal's structure or ground state is in some doubt; see the notes after the results.", "values": {"sites": {"Gd": {"isomer_shift_mm_per_s": 0.3, "quadrupole_coupling_mm_per_s": -5.97, "Vzz_1e21_V_per_m2": -13.6, "asymmetry": 0.15, "Vzz_axis": "along c"}}}, "structure": {"cell": {"a": 7.742, "b": 14.922, "c": 7.138}, "sites": [["K", "4a", 0, 0, 0.25], ["K", "8j", 0.2101, 0.3071, 0], ["Gd", "4b", 0.5, 0, 0.25], ["P", "8j", 0.1958, 0.5987, 0]], "relaxed_in": "r²SCAN+rVV10", "starting_structure": "a calculated one from the Open Quantum Materials Database"}, "ground_state": {"method": "r²SCAN+rVV10", "program": "dft", "energy_above_hull_meV_per_atom": 57, "magnetic_order": "ferromagnetic", "kind_of_order_is_decided_in_this_method": false}, "notes_on_the_results": {"notes": ["No hyperfine field is given, since in our tests at Eu and Gd its contact part was 3 to 8 times the whole measured field.", "The remaining notes are on the crystal's structure and ground state.", "The magnetic order is undecided, since the lowest states are too close to rank with confidence.", "The gap depends on the order: in r²SCAN+rVV10 and on the same k-points, another state, with opposed spins and no net moment, has a gap that is 0.05 eV wider."]}, "run_times": {"this_property": ["r²SCAN+rVV10 single point with electric field gradients (12 atoms, 128 k-points, spin-polarised): 47 s on 16 vCPUs (Intel Xeon)."]}}